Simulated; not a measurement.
{"material": "amorphous Al₄₇P₂₈Si₂₅ oxide", "family": "silicate glasses and oxynitrides", "design": {"base": "Al", "second": "P", "second_percent": 28, "third": "Si", "third_percent": 25, "fourth": null, "fourth_percent": 0, "nitrogen": 0}, "nominal_atomic_percent": {"Al": 16.18, "O": 65.58, "P": 9.64, "Si": 8.61}, "method": "One cell of this glass, which learned potentials quenched from the melt and DFT then relaxed. One cell's values scatter about the glass's. Springs kept the hot anions from pairing. So fast a quench leaves more disorder than a real glass has, and the composition may really crystallise or unmix. VASP then calculated the cells in r²SCAN+rVV10 at one k-point, without spin. A cell counts as relaxed if no force is over 0.15 eV/Å. A learned potential proposes how the ions follow a strain or a field, and directions in which it slides are pinned. That can leave one cell's modulus a fifth too high. The moduli are Voigt's averages, an upper bound. Neighbours are counted within 1.32 times the cation's usual distance to its three nearest anions, and their means are over the cations. The mean bond length averages each kind of bond's median. The formation energy is from the elements' crystals and molecules, whose runs had their own cutoff and k-meshes, with no correction. The electrons' responses are plain r²SCAN's. The spectrum is of independent electrons on a finer mesh, with the empty bands raised by HSE06's shift. Tauc's line is fitted where α is 30,000 to 200,000 per cm, and no gap is given where it ends well below the cells' lowest transitions. The index is at 633 nm, from ε∞ in a finite field, with that spectrum's dispersion.", "check_against_measurements": {"summary": "Against measurements on dense films and bulk glasses of oxides and oxynitrides, this method's mean error, and its root-mean-square error in a change, were: density 1% low and 5% (45 cases); Young's modulus 18% low and 21% (29 cases); index 1% high and 3% (34 cases); dielectric constant κ 3% low and 37% (76 cases); Tauc gap 13% low and 23% (31 cases, and 1 with no value). Over amorphous materials of all sorts, they were 1% high and 2% for 50 bond lengths, and 1% high and 13% for 53 coordination numbers. No formation energy or thermal conductivity was compared.", "properties": {"density": {"bar": "met", "least_change_taken_as_resolved": "12%"}, "Young's modulus": {"bar": "missed, with an error in a change of 21% (23% among films), against a bar of 11% and 64% for predicting no change", "least_change_taken_as_resolved": "26%"}, "refractive index": {"bar": "missed, with an error in a change of 4.1% among films, against a bar of 3.5% and 19% for predicting no change", "least_change_taken_as_resolved": "7%"}, "dielectric constant κ": {"bar": "missed, with an error in a change of 37% (45% among films), against a bar of 15% and 90% for predicting no change", "least_change_taken_as_resolved": "57%"}, "Tauc gap": {"bar": "missed, with an error in a change of 23%, against a bar of 9% and 39% for predicting no change", "least_change_taken_as_resolved": "26%"}, "mean bond length": {"bar": "missed, with an error in a change of 2.7% among films, against a bar of 2% and 22% for predicting no change", "least_change_taken_as_resolved": "4%"}, "mean coordination number": {"bar": "missed, with an error in a change of 13% (15% among films), against a bar of 10% and 69% for predicting no change", "least_change_taken_as_resolved": "17%"}}}, "atoms_in_the_cell": {"Al": 17, "O": 66, "P": 9, "Si": 9}, "density_g_per_cm3": 2.406, "youngs_modulus_gpa": 84.536, "mean_coordination": 4.114, "mean_bond_length_angstrom": 1.674, "formation_energy_ev_per_atom": -2.916, "bulk_modulus_gpa": 53.4, "shear_modulus_gpa": 34.193, "failures": [], "structure_from_the_learned_potential": {"cubic_cell_side_angstrom": 11.214, "positions_angstrom": {"Al": [[0.814, 10.444, 10.073], [0.244, 8.412, 7.517], [2.859, 10.989, 3.941], [7.683, 11.172, 1.624], [7.953, 6.393, 3.997], [9.162, 6.974, 9.096], [3.798, 5.812, 0.01], [1.732, 0.981, 1.47], [1.458, 9.248, 1.843], [2.476, 1.198, 9.59], [2.132, 4.259, 9.159], [8.26, 3.336, 3.804], [0.485, 11.082, 5.737], [6.24, 5.168, 8.986], [9.195, 10.468, 7.244], [4.74, 11.171, 6.259], [6.586, 7.437, 10.291]], "O": [[5.934, 3.487, 9.373], [4.99, 8.573, 2.7], [7.816, 1.818, 4.562], [8.57, 8.355, 10.199], [7.579, 4.638, 4.848], [7.208, 2.859, 6.715], [1.75, 7.587, 2.335], [10.345, 10.202, 10.557], [7.949, 10.451, 0.069], [0.931, 1.426, 6.336], [5.337, 3.388, 0.668], [3.6, 1.136, 6.709], [9.921, 7.708, 7.773], [5.043, 2.247, 2.824], [9.932, 3.428, 3.453], [6.237, 5.232, 7.258], [9.157, 5.799, 2.933], [7.564, 6.282, 9.335], [10.897, 10.074, 6.972], [2.495, 10.689, 2.232], [8.778, 0.902, 6.712], [3.01, 1.547, 3.998], [4.57, 6.492, 1.469], [1.547, 7.621, 6.671], [10.058, 5.774, 9.883], [7.669, 7.025, 5.703], [1.797, 10.267, 5.001], [4.072, 1.624, 10.188], [1.764, 11.091, 8.767], [8.436, 8.307, 3.876], [5.123, 3.864, 5.374], [0.849, 4.208, 10.275], [4.072, 7.442, 7.584], [11.108, 9.877, 2.334], [2.787, 2.402, 1.693], [0.944, 8.646, 9.152], [6.645, 10.564, 2.838], [3.35, 3.988, 3.6], [4.678, 9.838, 7.346], [6.739, 1.388, 1.139], [2.199, 2.594, 8.437], [10.464, 11.186, 4.432], [3.332, 5.911, 5.56], [7.163, 3.498, 2.4], [5.295, 6.129, 10.198], [5.923, 8.512, 9.015], [6.271, 8.956, 4.994], [8.282, 9.475, 6.2], [0.364, 6.455, 0.627], [4.504, 10.575, 4.479], [3.552, 4.21, 10.29], [2.379, 5.451, 7.969], [9.225, 0.322, 2.301], [0.343, 1.115, 2.494], [2.639, 6.844, 10.412], [10.264, 4.314, 0.982], [6.539, 7.872, 0.813], [3.568, 9.059, 9.445], [2.557, 3.464, 6.034], [8.57, 10.479, 8.867], [6.365, 0.566, 6.157], [6.469, 6.583, 3.032], [1.416, 0.78, 11.015], [2.486, 5.333, 1.307], [1.738, 9.296, 0.086], [0.562, 5.397, 2.88]], "P": [[4.584, 8.7, 8.328], [7.558, 1.497, 6.039], [10.577, 0.001, 2.917], [8.883, 9.88, 10.232], [1.364, 6.196, 1.797], [5.689, 7.34, 1.979], [6.144, 2.632, 1.72], [7.758, 8.472, 5.228], [3.5, 2.581, 3.016]], "Si": [[2.741, 6.61, 6.94], [2.292, 2.067, 6.823], [4.742, 3.063, 10.326], [3.595, 4.36, 5.233], [10.969, 5.128, 10.97], [10.267, 4.719, 2.561], [5.667, 9.694, 3.689], [6.535, 4.245, 6.081], [2.233, 8.304, 10.068]]}}, "structure_relaxed_by_dft": {"cubic_cell_side_angstrom": 11.22, "positions_angstrom": {"Al": [[0.802, 10.45, 10.081], [0.247, 8.427, 7.518], [2.861, 10.987, 3.947], [7.686, 11.181, 1.626], [7.962, 6.394, 4.003], [9.154, 6.98, 9.101], [3.805, 5.819, 0.013], [1.732, 0.979, 1.476], [1.461, 9.249, 1.843], [2.455, 1.206, 9.607], [2.145, 4.264, 9.158], [8.267, 3.347, 3.805], [0.483, 11.089, 5.742], [6.231, 5.175, 8.986], [9.191, 10.472, 7.245], [4.741, 11.175, 6.252], [6.598, 7.445, 10.288]], "O": [[5.926, 3.495, 9.376], [4.995, 8.564, 2.702], [7.823, 1.829, 4.559], [8.541, 8.361, 10.2], [7.579, 4.644, 4.848], [7.203, 2.854, 6.707], [1.752, 7.587, 2.328], [10.34, 10.172, 10.557], [7.957, 10.464, 0.07], [0.927, 1.432, 6.333], [5.344, 3.387, 0.672], [3.599, 1.13, 6.712], [9.933, 7.721, 7.791], [5.043, 2.259, 2.823], [9.946, 3.42, 3.455], [6.214, 5.228, 7.259], [9.173, 5.795, 2.952], [7.559, 6.285, 9.317], [10.895, 10.082, 6.971], [2.493, 10.693, 2.239], [8.758, 0.892, 6.71], [3.024, 1.536, 4.0], [4.586, 6.48, 1.474], [1.554, 7.63, 6.681], [10.04, 5.793, 9.914], [7.66, 7.022, 5.714], [1.798, 10.274, 5.011], [4.051, 1.629, 10.214], [1.74, 11.113, 8.772], [8.461, 8.303, 3.901], [5.127, 3.861, 5.357], [0.849, 4.225, 10.261], [4.083, 7.458, 7.575], [11.122, 9.886, 2.335], [2.789, 2.394, 1.701], [0.946, 8.658, 9.153], [6.653, 10.554, 2.834], [3.344, 3.983, 3.598], [4.693, 9.845, 7.342], [6.744, 1.393, 1.161], [2.205, 2.598, 8.441], [10.473, 11.18, 4.433], [3.342, 5.917, 5.553], [7.16, 3.507, 2.408], [5.299, 6.137, 10.202], [5.916, 8.514, 9.02], [6.285, 8.955, 4.991], [8.281, 9.463, 6.215], [0.376, 6.452, 0.626], [4.504, 10.569, 4.478], [3.55, 4.219, 10.304], [2.415, 5.454, 7.97], [9.231, 0.309, 2.306], [0.341, 1.113, 2.499], [2.652, 6.86, 10.424], [10.28, 4.317, 0.989], [6.532, 7.878, 0.806], [3.564, 9.072, 9.428], [2.569, 3.458, 6.035], [8.576, 10.477, 8.87], [6.357, 0.573, 6.13], [6.494, 6.595, 3.02], [1.4, 0.775, 11.03], [2.498, 5.336, 1.308], [1.739, 9.306, 0.086], [0.575, 5.401, 2.878]], "P": [[4.588, 8.713, 8.323], [7.551, 1.497, 6.026], [10.582, 11.219, 2.92], [8.876, 9.882, 10.237], [1.375, 6.194, 1.794], [5.698, 7.337, 1.978], [6.147, 2.639, 1.73], [7.765, 8.465, 5.24], [3.498, 2.576, 3.022]], "Si": [[2.756, 6.617, 6.937], [2.293, 2.066, 6.83], [4.737, 3.066, 10.337], [3.598, 4.36, 5.228], [10.973, 5.131, 10.974], [10.285, 4.717, 2.571], [5.669, 9.692, 3.691], [6.533, 4.248, 6.078], [2.236, 8.316, 10.069]]}}, "run_times": ["melt and quench on the learned potential PET-MAD-S 1.6 (with VASP's single points, to correct its pressure), 6 runs (99 to 102 atoms): 2,690 to 3,751 s each on 4 vCPUs (Intel Xeon).", "r²SCAN+rVV10 relaxation in VASP, 6 runs (99 to 102 atoms): 267 to 407 s each on 16 vCPUs (AMD EPYC, Intel Xeon).", "r²SCAN response to a field in VASP, 4 runs (99 to 102 atoms): 607 to 1,453 s each on 16 vCPUs (AMD EPYC, Intel Xeon).", "r²SCAN response to a field in VASP (again, by damped steps, as the Born charges had missed their sum rule), 4 runs (99 to 102 atoms): 1,517 to 3,024 s each on 16 vCPUs (AMD EPYC).", "r²SCAN+rVV10 force constants in VASP, 4 runs (99 to 102 atoms): 483 to 672 s each on 16 vCPUs (AMD EPYC, Intel Xeon).", "r²SCAN+rVV10 elastic constants in VASP, 5 runs (99 to 102 atoms): 871 to 1,431 s each on 16 vCPUs (AMD EPYC).", "HSE06 levels in VASP, 4 runs (99 to 102 atoms): 114 to 168 s each on 16 vCPUs (AMD EPYC, Intel Xeon).", "r²SCAN optical spectrum in VASP, 4 runs (99 to 102 atoms): 436 to 849 s each on 16 vCPUs (AMD EPYC, Intel Xeon).", "r²SCAN+rVV10 elastic constants in VASP, with no result: 1,143 s on 16 vCPUs (AMD EPYC)."]}